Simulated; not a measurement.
{"fragment": "Ru", "formula": "Ru", "face": "CsCl-type RuSi(110)", "about": "Part of a network of reactions for the thermal atomic layer deposition of RuSi on itself. The slab was cut from the crystal at rev-vdW-DF2's lattice (a = 2.931 Å), and is 6.3 Å thick, with its lowest 50% of atoms held and Ru and Si outermost. In rev-vdW-DF2 it had the lowest surface energy of 8 endings of 5 low-index faces that aren't polar, each in its smallest cell, at chemical potentials midway between those of the film's equilibria with its two neighbouring solids. In rev-vdW-DF2's tests of this slab with Cl, CO and an adatom, a finer k-mesh than the energies' moved an energy of adsorption by up to 0.03 eV (1.5%), a wider cell (where the site was the same) by 0.02 eV (1.1%), and more held layers by 0.04 eV (2.2%), where the percentages are of those energies' mean size. The film is taken to be this form of the crystal, though it may grow in another, or be amorphous.", "method": "Plane-wave PAW DFT. rev-vdW-DF2 made the structures and vibrations, from starts that learned potentials proposed, and r²SCAN+rVV10, optB88-vdW and RPBE are single points on those structures. optB88-vdW is close kin to rev-vdW-DF2, so their agreement shows little, and RPBE has no dispersion, so it binds large fragments too weakly. A star marks what is adsorbed. Each fragment is alone in its cell on a clean face, where a film that grows is crowded and rough. Energies are electronic, with no zero-point energy unless they say so. The slab is Ru32Si32, with its lowest 32 atoms held, in a cell of 0.97 nm² by 20 Å, with a dipole correction. Its k-mesh is 2×2 shifted for structures and 3×3 for energies, which are extrapolated from a Gaussian smearing of 0.2 eV. Each energy had a search for lower electronic states. rev-vdW-DF2's also tested for a magnet, and the other methods have spin only where it found one. Free molecules and solids were relaxed in rev-vdW-DF2 too, in cells and meshes of their own, and each method has one cutoff for them and the slab. Atoms count as bonded within 1.22 times the sum of their covalent radii plus 0.1 Å, and hollows of different stacking aren't told apart. Wavenumbers are with the slab held still, so by the reduced mass the stretch of a bond to one of its atoms is too low, by up to about half where that atom is much the lighter.", "search": "The learned potential PET-MAD relaxed 32 starts, which were made by docking it at random sites. Another learned potential relaxed 48 more starts. DFT relaxed 2 of the proposed structures.", "known_errors": ["Against 9 binding energies of H, O and small molecules on Ru, Rh and Ir, derived from measurements, the mean absolute error was 0.33 eV (29% of the mean size) in rev-vdW-DF2, 0.49 (43%) in r²SCAN+rVV10, 0.33 (29%) in optB88-vdW and 0.29 (25%) in RPBE. In rev-vdW-DF2, all of them were too strong. RPBE's error is mostly that of NH₃ and two alkanes, which it binds too weakly or not at all. In rev-vdW-DF2, 7 differences between them of over 0.2 eV (0.61 on average) were 25% off, and 100% had the right sign. So rev-vdW-DF2 missed our pass mark (0.2 eV and 25%, with differences under 50% off and 85% right in sign). Trends between faces are barely tested. No measured case had a halogen, a precursor or a large ligand, or was on Mo or a compound.", "A random 75 early fragments were searched again, about three times as hard and from another seed. In rev-vdW-DF2 that found a state over 0.1 eV lower (3% of a mean formation energy) in 6 of them, by at most 0.8 eV. The larger ones among them had had about 50 to 65 starts on PET-MAD, where later ones have 112."], "formation_energy_eV": {"reaction": "Ru(solid) → Ru*", "rev-vdW-DF2": 1.86, "r²SCAN+rVV10": 1.65, "optB88-vdW": 1.77, "RPBE": 1.63, "range": "0.23 eV, 13% of their mean size (0.21 eV without RPBE)", "signs": "agree"}, "in_rev-vdW-DF2": {"bonded": "Ru to 2 Ru and 2 Si", "bonds_to_the_slab_Å": {"Ru1–Si(s)": [2.26, 2.26], "Ru1–Ru(s)": [2.63, 2.65]}, "bader_charge_e": -0.67, "work_function_eV": {"clean": 5.14, "with_it": 4.81}, "d_band_centre_of_the_bonded_atoms_when_clean_eV": -1.33, "moment_of_the_cell_μB": 1.01, "largest_move_of_a_slab_atom_Å": 0.27, "wavenumbers_cm-1": "73 170 189", "poses_and_their_eV_above_it_on_the_structures_mesh": [["Ru to 2 Ru and 2 Si", 0.0], ["Ru to 2 Ru and 1 Si", 0.59]], "structure_Å": "Ru1 0.00 0.00 1.47; Si(s) 0.98 1.42 0.02; Si(s) -1.01 -1.40 0.01; Ru(s) 1.72 -1.21 -0.10; Ru(s) -1.74 1.23 -0.11"}, "run_times": ["a search for a fragment's poses with the learned potential PET-MAD (65 atoms): 70 s on 16 vCPUs (AMD EPYC).", "relaxations with a learned potential, and not DFT (65 atoms): 3 s on one shared H100.", "rev-vdW-DF2 relaxation of a slab, 3 runs (64 to 65 atoms): 22 to 148 s each on 16 vCPUs (AMD EPYC, Intel Xeon).", "rev-vdW-DF2 single point on a slab, with a search for lower electronic states, 3 runs (64 to 65 atoms): 17 to 239 s each on 16 vCPUs (AMD EPYC).", "r²SCAN+rVV10 single point on a slab, with a search for lower electronic states, 2 runs (64 to 65 atoms): 117 to 252 s each on 16 vCPUs (AMD EPYC, Intel Xeon).", "optB88-vdW single point on a slab, with a search for lower electronic states, 2 runs (64 to 65 atoms): 28 to 223 s each on 16 vCPUs (AMD EPYC).", "RPBE single point on a slab, with a search for lower electronic states, 2 runs (64 to 65 atoms): 24 to 150 s each on 16 vCPUs (AMD EPYC).", "rev-vdW-DF2 force constants of an adsorbate by finite differences in the DFT code (65 atoms): 108 s on 16 vCPUs (AMD EPYC)."]}